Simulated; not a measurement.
{"title": "A matched pair for the selective deposition of Mo: MoO₂Cl₂, with SiMe₃(NMe₂) as the inhibitor, on W₂N(001) and on HfO₂", "precursor": "MoO₂Cl₂ [dichlorodioxomolybdenum]", "inhibitor": "SiMe₃(NMe₂) [(dimethylamino)trimethylsilane]", "co-reactant": "H₂ [hydrogen]", "series": ["Selective deposition: MoO₂Cl₂ [dichlorodioxomolybdenum], after SiMe₃(NMe₂) [(dimethylamino)trimethylsilane], on two surfaces. The first is each member in turn, and the second is amorphous HfO₂ with 6.7 OH per nm²"], "method": "Plane-wave PAW DFT, on periodic slabs. Learned potentials quenched any glass and proposed the poses and paths, and r²SCAN+rVV10 refined the lowest, so it gives the structures, bond lengths and charges. The other functionals' energies are single points on those structures, with hybrids only where the slab has a gap. A lower pose or path may exist, and only a few sorts of first reaction were searched. On a layer those were up to three sorts at what is left of the surface, and one attack on the inhibitor.", "known_errors": "Such calculations failed our test of whether they predict a measured selectivity. A kinetic rule, which we fixed beforehand, turned their energies into a call of growth on one surface, on the other, or with no selectivity. It was right for 22 of 50 published cases (44%), where always saying “no selectivity” is right for 25. Of the 25 selective cases it got 6 and had 3 backwards, and it called 9 of the other 25 selective. Where all the functionals agreed it was right for 19 of 38. On 24 further cases it got 11, as does that same guess. This tests the slabs, the energies and that rule together, and says nothing of any one energy's accuracy. The simpler comparisons of rates that are given here weren't tested themselves, and neither they nor the methods' agreement should be read as a forecast of whether or where a film grows. Each surface is one small, ideal patch, which is taken to stay as it is. A rate is that of the most reactive site that was found, however scarce, so a face with few such sites can seem as reactive as one with many. Steps, grain boundaries, dirt, later reactions, the precursor's decomposition in the gas and the growth of nuclei are left out, so a ratio of first steps' rates isn't a film's selectivity. This method's transition states missed our check against measurements: r²SCAN+rVV10 put 18 of 19, mostly of small molecules on silicon and metals, lower against the gas than experiments do, and was off by 0.38 eV on average (76% of their mean size, or 3.7 decades in a rate at 250 °C), and rev-vdW-DF2 by 0.30 eV (59%). A second check judged r²SCAN+rVV10's mean errors by pass marks that we fixed beforehand. Its measurements are mostly of small molecules, and its desorptions mostly of weakly bound ones, near 200 K. The 55 free-energy barriers to desorption from metals were 22% off, mostly too high, which passes, but is no better than guessing one value for all (rev-vdW-DF2 was 30% off, mostly too low, and misses). Without Au and Ag r²SCAN+rVV10's error is 32%, which would miss. The 31 on bare oxides and graphite were 18% off, which passes (rev-vdW-DF2 was 29% off, and misses). The 20 prefactors of desorption were 1.5 decades off, mostly too high, which only just passes, but is no better than guessing one value for all. The 16 free-energy barriers to a first reaction on metals were 26% off, mostly too low, which misses (rev-vdW-DF2 was 26% off, mostly too low, and misses). The 14 free-energy barriers to a layer's decomposition on metals were 51% off, mostly too high, which misses, and is no better than guessing one value for all (rev-vdW-DF2 was 50% off, and misses). The worst was four times too high, in a perfect layer that left its fragments no free site, and 3 more layers gave no value. The 10 chances that a precursor reacts at a collision were 4.2 decades off, too high in 8, which misses, and is no better than guessing one value for all (rev-vdW-DF2 was 4.0 decades off, too high in 8, and misses). About half of those references are our estimates from the dose that saturates a face, whereas the calculation is for its best site. The 12 chances that H₂ or CH₄ reacts at a collision with a metal were 1.6 decades off, too high in 12, which passes (rev-vdW-DF2 was 1.0 decades off, too high in 10, and passes). The 43 full layers' densities were 27% off, which misses. On metals the outcome was right for 42 of 43 molecules that react on heating, and 18 of 27 that leave whole, which misses. Another 5 of its slowest cases hadn't ended. No rate was checked for a precursor of Mo, Ru or Hf, on a native oxide, or for any precursor on a layer. The W₂N(001) slab isn't in its lowest form. The values here count from the slab as it was prepared, unless they say otherwise.", "definitions": "Energies are electronic ones, in eV, with no zero-point term. A binding energy, a top and a reaction energy count from the surface and the molecule apart, and are negative where they lie lower. A reaction's top is its highest saddle, or what stands in for one, and its products may lie higher still. Its barrier is that top above the whole molecule's bound state, as it's given. No barrier was searched between that state and the gas or a path's start, so the desorption barrier is taken as the binding's size. A reaction's values are those of the site where its path was followed, and its product may lie lower at another. A table of the fastest reaction's rates takes each method's own fastest at each temperature. But on a layer each reaction's way in from the gas was followed too, and gives the top where it's the harder step. A layer's loss counts from the intact layer, with any co-reactant apart. It's that of one of the better-held molecules, so a weaker one may go sooner, and the last ones later. A method that has no value for it is given r²SCAN+rVV10's in the fates. Those and the uptakes are a freshly dosed layer's, before any co-reactant. A star marks what is bound to the surface, and ·H a molecule or ligand that has taken up a hydrogen.", "rates": {"about": "Rates are by transition-state theory, from each named method's energies on r²SCAN+rVV10's structures, with a value for each temperature. The spread is the range of the methods' logarithms. rev-vdW-DF2 and optB88-vdW are close kin, so their agreement shows little. Gases are ideal, with their translation, rigid rotation, symmetry number and spin. Calculated vibrations are r²SCAN+rVV10's harmonic ones, of the whole molecule and of the surface's light atoms that it engages. A small imaginary one counts as real, and any under 50 cm⁻¹ is raised to that. Vibrations from the clean face are r²SCAN+rVV10's harmonic ones for the same sort of state without the inhibitor, so they leave out any entropy that crowding takes. Estimated vibrations come from a rule of ours, which turns a gas's rigid motions into soft vibrations and is fitted to calculated ones, so their prefactors are only typical ones. On 919 calculated states, most of them outside that fit, it misses the free energy's thermal part by 12% on average (about 13-fold in a rate at 280 °C), and by far more with bulky ligands, so it's shifted to match a like calculated state where there is one. Every site is taken to cover 0.2 nm², to match the calculated one, to ignore its neighbours and to trap each molecule that strikes it while it's empty. Desorption follows from that by detailed balance. “At once” marks a constant over kT/h, about 10¹³ s⁻¹, where this theory fails and no spread is given. A reaction's rate is how fast an unreacted site is converted for good, if that were its only reaction. A product can fall back until its by-product leaves, or until a further step uses it up, which is assumed to take a second. Only the time that a site spends unreacted is counted, so a rate can exceed that step's. A reaction with no barrier, whose product lies below the bound molecule, is taken straight from the gas, with no wait as that molecule, so its rate is an upper limit. A layer's group that leaves as a molecule counts as lost only once it's in the gas. An H atom that splits off an arriving molecule on a metal is assumed not to return. The rate includes the wait for a molecule, so it can't exceed the collisions, and methods that all reach that limit may still differ on the barrier. Tunnelling, other conformers and a weakly bound molecule's free gliding are left out, so the spread isn't the whole error. These are single steps on an ideal face, and not rates of growth.", "celsius": [250, 400, 550], "pressures_Pa": {"precursor": 10, "inhibitor": 100, "co-reactant": 100}}, "surfaces": {"W₂N(001)": {"is": "bare tetragonal W₂N(001), of the β-Mo₂N type", "note": "This ordered crystal is a model of the cubic phase, whose N atoms are disordered.", "work_function_eV": {"r²SCAN+rVV10": 3.89}}, "HfO₂": {"is": "amorphous HfO₂ with 6.7 OH per nm²", "note": "This is one patch of 1.2 nm² of one glass, whose sites differ from each other and from other patches'.", "slab's_band_edges_from_the_vacuum_eV": {"r²SCAN+rVV10": {"highest_filled": -5.69, "lowest_empty": -1.4}, "HSE06-D3(BJ)": {"highest_filled": -6.39, "lowest_empty": -1.07}}}}, "precursor_on_the_clean_surfaces": {"W₂N(001)": {"cell": "1.46 nm², 96 atoms before the gas, 3×3 k-points and 540 eV", "whole_molecule": {"held_by": "2 bonds between its O and the face's W and 2 bonds between its Cl and the face's W", "shortest_distances_Å": {"its O to the face's W": 1.94, "its Cl to the face's W": 2.45}, "its_most_stretched_bond": "Mo–Cl, by 12%", "bader_charge_of_the_bound_molecule_e": -1.81, "binding_energy_eV": {"r²SCAN+rVV10": -6.95, "rev-vdW-DF2": -6.04, "optB88-vdW": -6.03, "spread": "0.92 eV (13%)"}, "vibrations": "calculated", "desorption": {"log10_prefactor_per_second_at_400_C": 19.2, "log10_rate_constant_per_second": {"r²SCAN+rVV10": [-46.5, -31.9, -22.6], "rev-vdW-DF2": [-37.8, -25.1, -17.0], "optB88-vdW": [-37.7, -25.0, -17.0], "spread": [8.8, 6.9, 5.6]}}}, "fastest_reaction_by_r²SCAN+rVV10_at_400_C": {"equation": "MoO₂Cl₂ → MoO₂Cl* + Cl*", "doubts": ["Some of these results are doubtful; see the notes after them."], "sort": "scission of its Mo–Cl bond", "lengths_at_its_top_Å": {"Mo–Cl, parting": 3.32}, "bader_charge_of_the_gas's_atoms_at_its_end_e": -1.92, "reaction_energy_eV": {"r²SCAN+rVV10": -6.52, "rev-vdW-DF2": -5.62, "optB88-vdW": -5.62, "spread": "0.90 eV (14%)"}, "vibrations": "calculated", "log10_prefactor_per_second_at_400_C": 13.0, "notes_on_the_results": {"doubts": ["By r²SCAN+rVV10 at 400 °C its product mostly falls back, so its rate rests on the assumed further step, and would be higher if that is quicker, as when its parts move apart on the metal or one of them desorbs.", "Another proposed path, which might be lower, came to nothing in DFT.", "Its product is only a shoulder just past the saddle, and no settled form of it was found."]}}}, "HfO₂": {"cell": "1.19 nm², 105 atoms before the gas, 1×1 k-points and 540 eV", "doubts": ["Some of these results are doubtful; see the notes after them."], "whole_molecule": {"held_by": "2 bonds between its Mo and the face's O, 1 bond between its O and the face's Hf, 1 hydrogen bond between its Cl and the face's H and 1 hydrogen bond between its O and the face's H", "shortest_distances_Å": {"its Mo to the face's O": 2.07, "its O to the face's Hf": 2.21, "its Cl to the face's H": 2.14}, "its_most_stretched_bond": "Mo–Cl, by 9%", "bader_charge_of_the_bound_molecule_e": -0.22, "binding_energy_eV": {"r²SCAN+rVV10": -1.92, "rev-vdW-DF2": -1.5, "optB88-vdW": -1.7, "HSE06-D3(BJ)": -1.88, "ωB97M-V": -1.86, "spread": "0.42 eV (22%)"}, "vibrations": "calculated", "desorption": {"log10_prefactor_per_second_at_400_C": 18.1, "log10_rate_constant_per_second": {"r²SCAN+rVV10": [0.8, 4.7, 7.1], "rev-vdW-DF2": [4.8, 7.8, 9.7], "optB88-vdW": [3.0, 6.4, 8.5], "HSE06-D3(BJ)": [1.3, 5.0, 7.4], "ωB97M-V": [1.4, 5.1, 7.5], "spread": [4.0, 3.1, 2.6]}}}, "fastest_reaction_by_r²SCAN+rVV10_at_400_C": {"equation": "O–H* + MoO₂Cl₂ → O–MoO₂Cl* + HCl", "doubts": ["Some of these results are doubtful; see the notes after them."], "sort": "exchange of its Cl with the face's O–H", "lengths_at_its_top_Å": {"O–H, parting": 1.37, "H–Cl, forming": 1.44, "Mo–O, forming": 1.89}, "reaction_energy_with_the_by_product_in_the_gas_eV": {"r²SCAN+rVV10": -1.02, "rev-vdW-DF2": -0.77, "optB88-vdW": -0.89, "HSE06-D3(BJ)": -1.1, "ωB97M-V": -1.01, "spread": "0.33 eV (32%)"}, "the_same_with_the_product_settled_to_a_lower_form_which_the_rates_do_not_use_eV": {"r²SCAN+rVV10": -1.22, "rev-vdW-DF2": -0.93, "optB88-vdW": -1.05, "HSE06-D3(BJ)": -1.31, "ωB97M-V": -1.21, "spread": "0.38 eV (31%)"}, "desorption_barrier_of_the_by_product_eV": {"r²SCAN+rVV10": 0.36, "rev-vdW-DF2": 0.33, "optB88-vdW": 0.36, "HSE06-D3(BJ)": 0.38, "ωB97M-V": 0.28, "spread": "0.10 eV (28%)"}, "vibrations": "calculated", "log10_prefactor_per_second_at_400_C": 12.4, "notes_on_the_results": {"doubts": ["An approximate top stands in for its transition state, so its rate is rough.", "Its top is a saddle that a separate search of ours found, and wasn't converged again here."]}}, "other_reactions": [{"equation": "MoO₂Cl₂ → MoO₂Cl* + Cl*", "doubts": ["Some of these results are doubtful; see the notes after them."], "r²SCAN+rVV10": {"reaction_energy_eV": -1.87}, "notes_on_the_results": {"doubts": ["At 400 °C its product mostly falls back.", "One of its bonds parts where no saddle was located, so its saddle is that of another stage.", "Its saddle is very loose, or another motion's."]}}, {"equation": "O–H* + MoO₂Cl₂ → O–MoOCl₂(OH)*", "doubts": ["Some of these results are doubtful; see the notes after them."], "r²SCAN+rVV10": {"reaction_energy_eV": -1.96}, "notes_on_the_results": {"doubts": ["At 400 °C its product mostly falls back.", "Its reaction energy is that of a lower form of the product, to which no way was calculated."]}}], "notes_on_the_results": {"doubts": ["D3's coefficients for Mo switch near these structures, by a step of about 0.09 eV for each such atom, so HSE06-D3(BJ)'s values are less sure."]}}}, "inhibitor_on_the_clean_surfaces": {"W₂N(001)": {"cell": "1.46 nm², 96 atoms before the gas, 3×3 k-points and 510 eV", "whole_molecule": {"held_by": "1 bond between its N and the face's W", "shortest_distances_Å": {"its N to the face's W": 2.36}, "its_most_stretched_bond": "Si–N, by 5%", "bader_charge_of_the_bound_molecule_e": -0.07, "binding_energy_eV": {"r²SCAN+rVV10": -1.76, "rev-vdW-DF2": -1.43, "optB88-vdW": -1.49, "spread": "0.33 eV (19%)"}, "vibrations": "calculated", "desorption": {"log10_prefactor_per_second_at_400_C": 19.6, "log10_rate_constant_per_second": {"r²SCAN+rVV10": [3.6, 7.2, 9.5], "rev-vdW-DF2": [6.8, 9.7, 11.5], "optB88-vdW": [6.2, 9.2, 11.1], "spread": [3.2, 2.5, 2.0]}}}, "fastest_reaction_by_r²SCAN+rVV10_at_400_C": {"equation": "SiMe₃(NMe₂) → C₅H₁₄NSi* + H*, by C–H scission, on the face's metal atoms", "doubts": ["Some of these results are doubtful; see the notes after them."], "sort": "scission of one of its C–H bonds on the face's metal atoms", "lengths_at_its_top_Å": {"C–H, parting": 1.41}, "bader_charge_of_the_gas's_atoms_at_its_end_e": -0.94, "vibrations": "calculated", "log10_prefactor_per_second_at_400_C": 12.3, "notes_on_the_results": {"doubts": ["Its reaction energy is that of a lower form of the product, to which no way was calculated."]}}, "other_reactions": [{"equation": "SiMe₃(NMe₂) → SiMe₃* + NMe₂*", "doubts": ["Some of these results are doubtful; see the notes after them."], "notes_on_the_results": {"doubts": ["At 400 °C its product mostly falls back.", "Another proposed path, which might be lower, came to nothing in DFT."]}}]}, "HfO₂": {"cell": "1.19 nm², 105 atoms before the gas, 1×1 k-points and 540 eV", "whole_molecule": {"held_by": "1 bond between its N and the face's Hf", "shortest_distances_Å": {"its N to the face's Hf": 2.73}, "its_most_stretched_bond": "Si–N, by 4%", "bader_charge_of_the_bound_molecule_e": 0.02, "binding_energy_eV": {"r²SCAN+rVV10": -1.17, "rev-vdW-DF2": -0.89, "optB88-vdW": -1.18, "HSE06-D3(BJ)": -1.27, "ωB97M-V": -1.31, "spread": "0.42 eV (36%)"}, "vibrations": "calculated", "desorption": {"log10_prefactor_per_second_at_400_C": 19.1, "log10_rate_constant_per_second": {"r²SCAN+rVV10": [9.3, 11.5, 12.9], "rev-vdW-DF2": [12.1, "at once", "at once"], "optB88-vdW": [9.3, 11.5, 12.8], "HSE06-D3(BJ)": [8.4, 10.8, 12.3], "ωB97M-V": [8.0, 10.5, 12.0], "spread": [4.1, null, null]}}}, "fastest_reaction_by_r²SCAN+rVV10_at_400_C": {"equation": "O–H* + SiMe₃(NMe₂) → O–SiMe₃* + HNMe₂", "sort": "exchange of its NMe₂ with the face's O–H", "lengths_at_its_top_Å": {"O–H, parting": 1.67, "H–N, forming": 1.04, "Si–O, forming": 1.85}, "reaction_energy_with_the_by_product_in_the_gas_eV": {"r²SCAN+rVV10": -0.96, "rev-vdW-DF2": -0.85, "optB88-vdW": -0.94, "HSE06-D3(BJ)": -1.02, "ωB97M-V": -0.95, "spread": "0.17 eV (18%)"}, "desorption_barrier_of_the_by_product_eV": {"r²SCAN+rVV10": 0.95, "rev-vdW-DF2": 0.84, "optB88-vdW": 1.01, "HSE06-D3(BJ)": 0.97, "ωB97M-V": 0.93, "spread": "0.17 eV (18%)"}, "vibrations": "calculated", "log10_prefactor_per_second_at_400_C": 11.7}, "other_reactions": [{"equation": "SiMe₃(NMe₂) → SiMe₃* + NMe₂*, with further changes of bonds", "doubts": ["Some of these results are doubtful; see the notes after them."], "notes_on_the_results": {"doubts": ["Bonds other than its own changed too, and the energies include that.", "Its reaction energy is that of a lower form of the product, to which no way was calculated."]}}]}}, "inhibitor_layers": {"W₂N(001)": {"form": "a layer of SiC₅H₁₄N from SiMe₃(NMe₂), held by C–W and N–W bonds (SiMe₃(NMe₂) → SiC₅H₁₄N* + ½ H₂)", "molecules_in_the_cell": 3, "molecules_per_nm2": 2.0, "height_Å": 5.2, "bonds_to_the_face": {"C–W": {"for_each_molecule": 1.0, "mean_Å": 2.22}, "N–W": {"for_each_molecule": 1.0, "mean_Å": 2.37}}, "share_of_the_face_hidden_from_above": 0.82, "widest_opening_from_above_Å": 3.2, "widest_opening_with_one_missing_Å": 4.8, "energy_of_adding_the_first_eV": {"r²SCAN+rVV10": -2.16, "rev-vdW-DF2": -1.74, "optB88-vdW": -1.8, "spread": "0.42 eV (19%)"}, "loss_by_heat": {"equation": "C₅H₁₄NSi* → CH₂* + C₄H₁₂NSi*", "doubts": ["Only the scission of one of each molecule's Si–C bonds was searched. Its other bonds may part far sooner.", "Some of these results are doubtful; see the notes after them."], "reaction_energy_eV": {"r²SCAN+rVV10": 0.77, "rev-vdW-DF2": 0.75, "optB88-vdW": 0.79, "spread": "0.04 eV (5%)"}, "vibrations": "calculated and estimated", "log10_rate_of_crossing_its_top_per_molecule_per_second": {"r²SCAN+rVV10": [0.5, 3.4, 5.2], "rev-vdW-DF2": [0.9, 3.7, 5.4], "optB88-vdW": [-0.1, 2.9, 4.8], "spread": [1.0, 0.8, 0.6]}, "notes_on_the_results": {"doubts": ["By r²SCAN+rVV10 at 400 °C its product mostly falls back, so its rate of crossing is an upper limit on its decomposing by this path.", "Its saddle is DFT's version of a proposed path's top, and wasn't joined to the reactants and the product, so a higher one may lie on the way.", "In C₅H₁₄NSi* → CH₂* + C₄H₁₂NSi* nothing was followed to the gas. Its products were reached by no joined path, and may still lie far above their lowest places. So the molecule may decompose nearly as fast as it crosses that top."]}}}, "HfO₂": {"height_Å": 3.5, "bonds_to_the_face": {"Si–O": {"for_each_molecule": 1.0, "mean_Å": 1.66}}, "share_of_the_face_hidden_from_above": 0.76, "widest_opening_from_above_Å": 3.5, "widest_opening_with_one_missing_Å": 5.1, "face's_protons_left_in_the_cell": {"O–H": 5}, "energy_of_adding_the_first_eV": {"r²SCAN+rVV10": -1.02, "rev-vdW-DF2": -0.89, "optB88-vdW": -1.01, "HSE06-D3(BJ)": -1.08, "ωB97M-V": -1.03, "spread": "0.19 eV (19%)"}, "loss_by_heat": {"equation": "C₃H₉OSi* + H* → C₃H₁₀OSi", "note": "In r²SCAN+rVV10 its top is crossed far faster than this, and the rate is set by the escape of what leaves.", "reaction_energy_with_the_by_product_adsorbed_eV": {"r²SCAN+rVV10": 0.79, "rev-vdW-DF2": 0.72, "optB88-vdW": 0.72, "HSE06-D3(BJ)": 0.78, "ωB97M-V": 0.82, "spread": "0.10 eV (13%)"}, "reaction_energy_with_the_by_product_in_the_gas_eV": {"r²SCAN+rVV10": 2.28, "rev-vdW-DF2": 2.02, "optB88-vdW": 2.25, "HSE06-D3(BJ)": 2.31, "ωB97M-V": 2.36, "spread": "0.34 eV (15%)"}, "vibrations": "calculated", "log10_rate_per_molecule_per_second": {"r²SCAN+rVV10": [-2.8, 1.8, 4.7], "rev-vdW-DF2": [-0.3, 3.8, 6.3], "optB88-vdW": [2.0, 4.9], "HSE06-D3(BJ)": [-3.1, 1.6, 4.5], "ωB97M-V": [-3.6, 1.2, 4.2]}}, "loss_by_H₂": {"equation": "C₃H₉OSi* + H₂ → C₃H₁₀OSi + H*", "reaction_energy_with_the_by_product_in_the_gas_eV": {"r²SCAN+rVV10": 2.01, "rev-vdW-DF2": 1.93, "optB88-vdW": 2.15, "HSE06-D3(BJ)": 1.98, "ωB97M-V": 1.98, "spread": "0.22 eV (11%)"}, "vibrations": "calculated", "log10_rate_per_molecule_per_second": {"r²SCAN+rVV10": [-12.2, -8.9, -6.7], "rev-vdW-DF2": [-12.3, -8.9, -6.8], "optB88-vdW": [-12.9, -9.3, -7.1], "HSE06-D3(BJ)": [-12.2, -8.8, -6.7], "ωB97M-V": [-13.1, -9.6, -7.3], "spread": [0.9, 0.8, 0.6]}}}}, "precursor_on_a_full_layer": {"W₂N(001)": {"note": "These take the layer as given, though r²SCAN+rVV10 doesn't show it to stay at 250 or 400 or 550 °C.", "cell": "1.46 nm², with 159 atoms in the slab and its layer, 2×2 k-points and a cutoff of 540 eV", "not_searched": ["No further reaction was searched, since in the learned potential the precursor reacts freely with the face itself."], "whole_molecule": {"held_by": "bonding of its O to the face's W, bonding of its Cl to the face's W and bonding of its Mo to the face's W", "shortest_distances_Å": {"its Cl to the face's W": 2.48, "its O to the face's W": 1.92}, "height_of_its_Mo_above_the_undisturbed_layer's_highest_heavy_atom_Å": -2.8, "bader_charge_of_the_bound_molecule_e": -1.78, "binding_energy_eV": {"r²SCAN+rVV10": -6.29, "rev-vdW-DF2": -5.39, "optB88-vdW": -5.48, "spread": "0.90 eV (14%)"}, "vibrations": "estimated", "desorption": {"log10_prefactor_per_second_at_400_C": 19.4, "log10_rate_constant_per_second": {"r²SCAN+rVV10": [-40.5, -27.1, -18.6], "rev-vdW-DF2": [-31.9, -20.4, -13.2], "optB88-vdW": [-32.7, -21.1, -13.7], "spread": [8.6, 6.7, 5.4]}}}}, "HfO₂": {"note": "These take the layer as given, though r²SCAN+rVV10 doesn't show it to stay at 400 or 550 °C.", "cell": "1.19 nm², with 141 atoms in the slab and its layer, 1×1 k-points and a cutoff of 540 eV", "not_searched": ["The clean face's reaction O–H* + MoO₂Cl₂ → O–MoOCl₂(OH)* wasn't searched here."], "whole_molecule": {"held_by": "bonding of its Mo to the face's O and hydrogen bonding of its O to the face's H", "shortest_distances_Å": {"its O to the face's H": 1.75, "its Mo to the face's O": 2.07}, "height_of_its_Mo_above_the_undisturbed_layer's_highest_heavy_atom_Å": -3.2, "bader_charge_of_the_bound_molecule_e": -0.25, "binding_energy_eV": {"r²SCAN+rVV10": -1.19, "rev-vdW-DF2": -0.83, "optB88-vdW": -1.09, "HSE06-D3(BJ)": -1.43, "spread": "0.60 eV (50%)"}, "vibrations": "estimated", "desorption": {"log10_prefactor_per_second_at_400_C": 17.8, "log10_rate_constant_per_second": {"r²SCAN+rVV10": [6.8, 9.2, 10.8], "rev-vdW-DF2": [10.3, 12.0, 13.0], "optB88-vdW": [7.7, 10.0, 11.4], "HSE06-D3(BJ)": [4.5, 7.5, 9.4], "spread": [5.8, 4.5, 3.6]}}}, "fastest_reaction_by_r²SCAN+rVV10_at_400_C": {"equation": "O–H* + MoO₂Cl₂ → O–MoO₂Cl* + HCl", "doubts": ["Some of these results are doubtful; see the notes after them."], "sort": "exchange of its Cl with the face's O–H", "lengths_at_its_top_Å": {"O–H, parting": 2.22, "H–Cl, forming": 1.3, "Mo–O, forming": 1.89}, "reaction_energy_with_the_by_product_in_the_gas_eV": {"r²SCAN+rVV10": -0.33, "rev-vdW-DF2": -0.16, "optB88-vdW": -0.36, "HSE06-D3(BJ)": -0.64, "spread": "0.48 eV (145%)"}, "vibrations": "calculated and from the clean face and estimated", "log10_prefactor_per_second_at_400_C": 13.2, "notes_on_the_results": {"doubts": ["Its saddle wasn't followed down to the reactants and the products.", "In the learned potential its products didn't keep the equation's bonds while they lay together on the surface, so only their energy apart is given.", "Other bonds changed too, or an inhibitor was pushed up, and the energies include that."]}}, "other_reactions": [{"equation": "MoO₂Cl₂ → MoO₂Cl* + Cl*", "doubts": ["Some of these results are doubtful; see the notes after them."], "notes_on_the_results": {"doubts": ["At 400 °C its product mostly falls back.", "Other bonds changed too, or an inhibitor was pushed up, and the energies include that."]}}, {"equation": "O–[C₃H₉Si]* + MoO₂Cl₂ → O–MoOCl₂(O[C₃H₉Si])*, where the inhibitor's group is in square brackets", "doubts": ["Some of these results are doubtful; see the notes after them."], "notes_on_the_results": {"doubts": ["At 400 °C its product mostly falls back.", "Its saddle wasn't followed down to the reactants and the products."]}}]}}, "precursor_on_a_layer_with_one_molecule_missing": {"W₂N(001)": {"note": "These take the layer as given, though r²SCAN+rVV10 doesn't show it to stay at 250 or 400 or 550 °C.", "cell": "1.46 nm², with 138 atoms in the slab and its layer, 2×2 k-points and a cutoff of 540 eV", "not_searched": ["No further reaction was searched, since in the learned potential the precursor reacts freely with the face itself."], "whole_molecule": {"held_by": "bonding of its O to the face's W, bonding of its Cl to the face's W and bonding of its Mo to the face's W", "shortest_distances_Å": {"its Cl to the face's W": 2.47, "its O to the face's W": 1.9}, "height_of_its_Mo_above_the_undisturbed_layer's_highest_heavy_atom_Å": -2.8, "bader_charge_of_the_bound_molecule_e": -1.75, "binding_energy_eV": {"r²SCAN+rVV10": -6.07, "rev-vdW-DF2": -5.15, "optB88-vdW": -5.17, "spread": "0.92 eV (15%)"}, "vibrations": "estimated", "desorption": {"log10_prefactor_per_second_at_400_C": 19.4, "log10_rate_constant_per_second": {"r²SCAN+rVV10": [-38.4, -25.5, -17.3], "rev-vdW-DF2": [-29.5, -18.6, -11.7], "optB88-vdW": [-29.7, -18.7, -11.8], "spread": [8.9, 6.9, 5.6]}}}, "fastest_reaction_by_r²SCAN+rVV10_at_400_C": {"equation": "MoO₂Cl₂ → its products* (Mo–Cl parted)", "doubts": ["Some of these results are doubtful; see the notes after them."], "sort": "the reaction of a pose as DFT relaxed it", "reaction_energy_eV": {"r²SCAN+rVV10": -6.88, "rev-vdW-DF2": -5.83, "optB88-vdW": -5.92, "spread": "1.05 eV (15%)"}, "vibrations": "estimated", "notes_on_the_results": {"doubts": ["No barrier was found on the path to its product, so its rate is an upper limit.", "That nothing hinders its way from the gas is the learned potential's finding alone.", "Other bonds changed too, or an inhibitor was pushed up, and the energies include that."]}}, "other_reactions": [{"equation": "MoO₂Cl₂ → MoO₂Cl* + Cl*", "doubts": ["Some of these results are doubtful; see the notes after them."], "r²SCAN+rVV10": {"reaction_energy_eV": -6.88}, "notes_on_the_results": {"doubts": ["Its product is a lower form that another search met, perhaps at another place, and no path to that form was searched.", "Other bonds changed too, or an inhibitor was pushed up, and the energies include that."]}}], "notes_on_the_results": {"doubts": ["The precursor binds less strongly here than on the full layer. That layer's pose was tried here too, less the missing molecule, and did worse than there."]}}, "HfO₂": {"note": "These take the layer as given, though r²SCAN+rVV10 doesn't show it to stay at 400 or 550 °C.", "cell": "1.19 nm², with 129 atoms in the slab and its layer, 1×1 k-points and a cutoff of 540 eV", "doubts": ["Some of these results are doubtful; see the notes after them."], "not_searched": ["The clean face's reaction O–H* + MoO₂Cl₂ → O–MoOCl₂(OH)* wasn't searched here."], "whole_molecule": {"held_by": "bonding of its Mo to the face's O, bonding of its O to the face's Hf and hydrogen bonding of its Cl to the face's H", "shortest_distances_Å": {"its Mo to the face's O": 2.08, "its O to the face's Hf": 2.37}, "height_of_its_Mo_above_the_undisturbed_layer's_highest_heavy_atom_Å": -3.4, "bader_charge_of_the_bound_molecule_e": -0.22, "binding_energy_eV": {"r²SCAN+rVV10": -1.61, "rev-vdW-DF2": -1.21, "optB88-vdW": -1.47, "HSE06-D3(BJ)": -1.74, "spread": "0.53 eV (33%)"}, "vibrations": "estimated", "desorption": {"log10_prefactor_per_second_at_400_C": 18.7, "log10_rate_constant_per_second": {"r²SCAN+rVV10": [3.4, 6.8, 9.0], "rev-vdW-DF2": [7.2, 9.8, 11.4], "optB88-vdW": [4.7, 7.8, 9.8], "HSE06-D3(BJ)": [2.1, 5.8, 8.1], "spread": [5.1, 4.0, 3.3]}}}, "fastest_reaction_by_r²SCAN+rVV10_at_400_C": {"equation": "O–H* + MoO₂Cl₂ → O–MoO₂Cl* + HCl", "sort": "exchange of its Cl with the face's O–H", "lengths_at_its_top_Å": {"O–H, parting": 1.11, "H–Cl, forming": 1.7, "Mo–O, forming": 1.92}, "reaction_energy_with_the_by_product_in_the_gas_eV": {"r²SCAN+rVV10": -0.74, "rev-vdW-DF2": -0.57, "optB88-vdW": -0.72, "HSE06-D3(BJ)": -0.94, "spread": "0.37 eV (50%)"}, "desorption_barrier_of_the_by_product_eV": {"r²SCAN+rVV10": 0.41, "rev-vdW-DF2": 0.37, "optB88-vdW": 0.47, "HSE06-D3(BJ)": 0.44, "spread": "0.10 eV (24%)"}, "vibrations": "calculated and from the clean face and estimated", "log10_prefactor_per_second_at_400_C": 13.2}, "other_reactions": [{"equation": "MoO₂Cl₂ → MoO₂Cl* + Cl*", "doubts": ["Some of these results are doubtful; see the notes after them."], "notes_on_the_results": {"doubts": ["Its top is a constrained structure, and no saddle.", "At 400 °C its product mostly falls back.", "No top was located before its product, and none is given. A constrained structure beyond that product stands in for one in its rates, which would be about the same without it.", "Other bonds changed too, or an inhibitor was pushed up, and the energies include that."]}}, {"equation": "O–[C₃H₉Si]* + MoO₂Cl₂ → O–MoOCl₂(O[C₃H₉Si])*, where the inhibitor's group is in square brackets", "r²SCAN+rVV10": {"reaction_energy_eV": -1.46}}], "notes_on_the_results": {"doubts": ["D3's coefficients for Mo switch near these structures, by a step of about 0.12 eV for each such atom, so HSE06-D3(BJ)'s values are less sure."]}}}, "comparison": {"about": "These are calculated steps on ideal slabs, and no forecast of whether or where a film grows, even where the methods agree. A rule that we built on such steps called 22 of 50 published cases of selective deposition rightly (44%), where always saying “no selectivity” gets 25. What follows comes from the same states as the rates above. The precursor's uptake is how often an empty site gains it for at least a second. Where the bound molecule stays that long, every collision is assumed to count, less any that a calculated saddle before that state turns back. Otherwise it's the collisions times the chance of its likeliest reaction that leaves its central atom there. It has a range where a product can fall back or carry that atom off, or where the whole molecule, if it ignored its neighbours, would fill most sites but leaves within a second, as the further step that uses that state up takes a second or no time. Where r²SCAN+rVV10 has a by-product leave within that second, its calculated exit is the further step, and gives no range. By our own criterion the inhibitor stays where a lone molecule takes the layer's form within 100 s at 100 Pa, and then can't return to the gas within a second. A form that loses an H to a metal, or an acidic one to a bare metallic nitride's N or a metal's adsorbed O (whose hop to the metal is assumed), stays instead unless it's over 0.2 eV uphill in free energy, with that H adsorbed or gone as H₂ at 0.1 Pa, and always where we lack the H's energy. The layer is then taken to be complete, unless heat removes one of its molecules, or takes one over the top of a scission on a metal (other than a β hydrogen's), within a second, which may only thin it, and the precursor then has no rate. Nor has it where a form that wouldn't last crosses such a top, or loses one of two fragments other than H, sooner than it returns to the gas. Otherwise, where no form stays the surface is taken to be clean, though a few molecules may still break there, and where only another form does, whose layer wasn't calculated, the precursor has no rate. A layer is full by our own cut-off on what a further molecule gains, and a missing molecule's site is as it was before the inhibitor came. Further bonds, cross-links and reactions of a molecule's leftover ligands are left out, and only a few sorts of loss were searched. A form that has given off a by-product is assumed not to return, though on a hydroxylated oxide it might, by taking a neighbouring OH's proton.", "the_inhibitor's_fate": {"W₂N(001)": {"note": "These leave out a possible way of decomposing, which wasn't searched.", "r²SCAN+rVV10": ["thins or decomposes", "thins or decomposes", "thins or decomposes"], "rev-vdW-DF2": ["thins or decomposes", "thins or decomposes", "thins or decomposes"], "optB88-vdW": ["stays", "thins or decomposes", "thins or decomposes"]}, "HfO₂": {"r²SCAN+rVV10": ["stays", "thins or decomposes", "thins or decomposes"], "rev-vdW-DF2": ["stays", "thins or decomposes", "thins or decomposes"], "optB88-vdW": ["stays", "thins or decomposes", "thins or decomposes"], "HSE06-D3(BJ)": ["stays", "thins or decomposes", "thins or decomposes"], "ωB97M-V": ["stays", "thins or decomposes", "thins or decomposes"]}}, "log10_of_the_precursor's_uptake_on_W₂N(001)_over_that_on_HfO₂": {"without the inhibitor": {"r²SCAN+rVV10": [0.0, 0.0, 0.0], "rev-vdW-DF2": [0.0, 0.0, 0.1], "optB88-vdW": [0.0, 0.0, 0.0], "spread": [0.0, 0.0, 0.1]}}, "at_400_C": {"the inhibitor": "By r²SCAN+rVV10, on W₂N(001) the inhibitor thins or decomposes, and on HfO₂ it thins or decomposes. On W₂N(001) heat breaks up a better-held molecule of the layer in very roughly 10^-3 s (C₅H₁₄NSi* → CH₂* + C₄H₁₂NSi*, +0.8 eV), though its fragments may rejoin. What that leaves can differ from the calculated gap. On HfO₂ heat removes a better-held molecule of the layer in about 10^-2 s (C₃H₉OSi* + H* → C₃H₁₀OSi, +2.3 eV). What that leaves can differ from the calculated gap.", "without the inhibitor": "By r²SCAN+rVV10, on W₂N(001) the precursor binds by 6.9 eV and stays, and is assumed to be taken up at every collision, which is an upper limit, as any barrier on its way in is left out. On HfO₂ the precursor is taken up by reacting (O–H* + MoO₂Cl₂ → O–MoO₂Cl* + HCl), at very roughly 10^4 s⁻¹. On HfO₂ the top is approximate, so the rate is rough. Its calculated uptake is within tenfold on the two by all 3 methods. It's over 1 s⁻¹ on both by all 3 methods."}}}